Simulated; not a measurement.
{"formula": "C5H11NNiO7S", "space_group": "P2_1", "property": "magnetic ground state among collinear orders", "method": {"name": "r²SCAN+rVV10", "program": "dft", "known_error": "On insulators without a U in our tests, it told rightly whether a magnet has a net moment or is an antiferromagnet in 124 of 135, missed measured ordered moments by 0.4 μB on average, and gave an order to 9 of 22 that really have none. Its competing phases and elements may have used one too. Put on one zero, their energies agreed within 0.13 meV per atom in nine of ten, but about one magnetic run in fifty ended in another state."}, "notes": ["The moments are spins alone, and a site's is that within a sphere whose radius is about 0.4 of its atom's shortest bond.", "A label such as O1 counts that element's sites, in the structure's order.", "Without a U, the gap in r²SCAN+rVV10 of a compound with moments on an open d shell can be several times too narrow."], "caution": "Some of these results are doubtful; see the notes after them.", "values": {"magnetic_order": "antiferromagnetic", "kind_of_order_is_decided_in_this_method": true, "net_moment_μB_per_formula_unit": 0.0, "site_moments_μB": {"Ni": [1.66, -1.66], "O1": [0.03, -0.03], "O4": [0.04, -0.04]}, "list_of_orders": [{"order": "spins opposed in all of the Ni–Ni pairs at 5.26 Å, all at 5.30 Å and all at 8.60 Å", "energy_meV_per_magnetic_atom": -0.6}, {"order": "spins opposed in all of the Ni–Ni pairs at 5.26 Å, all at 5.30 Å and none at 8.60 Å", "energy_meV_per_magnetic_atom": -0.6}, {"order": "the ground state's order (spins opposed in none of the Ni–Ni pairs at 5.26 Å, all at 5.30 Å and all at 8.60 Å)", "energy_meV_per_magnetic_atom": -0.6}, {"order": "spins opposed in none of the Ni–Ni pairs at 5.26 Å, all at 5.30 Å and none at 8.60 Å", "energy_meV_per_magnetic_atom": -0.6}, {"order": "parallel spins", "energy_meV_per_magnetic_atom": 0}]}, "structure": {"cell": {"a": 5.265, "b": 9.457, "c": 9.558, "beta": 103.23}, "sites": [["N", "2a", 0.1751, -0.0003, 0.2342], ["H", "2a", 0.0313, 0.9744, 0.0122], ["H", "2a", 0.1165, 0.6277, 0.3959], ["H", "2a", 0.2299, 0.3549, 0.229], ["H", "2a", 0.2714, 0.6632, 0.2765], ["H", "2a", 0.3207, 0.1592, 0.753], ["H", "2a", 0.3296, 0.95, 0.207], ["H", "2a", 0.3812, 0.9572, 0.617], ["H", "2a", 0.3848, 0.2403, 0.1259], ["H", "2a", 0.4729, 0.1249, 0.3576], ["H", "2a", 0.4815, 0.0447, 0.852], ["H", "2a", 0.4612, 0.3626, 0.4723], ["Ni", "2a", 0.0307, 0.8822, 0.3794], ["C", "2a", 0.0329, 0.5199, 0.8967], ["C", "2a", 0.1152, 0.173, 0.417], ["C", "2a", 0.2326, 0.2484, 0.1861], ["C", "2a", 0.2667, 0.1358, 0.3031], ["C", "2a", 0.2938, 0.4558, 0.8866], ["O", "2a", 0.0389, 0.5819, 0.5526], ["O", "2a", 0.1592, 0.2921, 0.4771], ["O", "2a", 0.1113, 0.6853, 0.3096], ["O", "2a", 0.3043, 0.3877, 0.7733], ["O", "2a", 0.3638, 0.8862, 0.5401], ["O", "2a", 0.4491, 0.0855, 0.7535], ["O", "2a", 0.4865, 0.4764, 0.9875], ["S", "2a", 0.0874, 0.7105, 0.9255]], "relaxed_in": "r²SCAN+rVV10", "starting_structure": "a measured one from the Crystallography Open Database"}, "ground_state": {"method": "r²SCAN+rVV10", "program": "dft", "energy_above_hull_meV_per_atom": 122}, "notes_on_the_results": {"notes": ["By their coarse meshes of k-points, the list's energies can be several meV off.", "The lowest orders that were compared lie within 1 meV per magnetic atom of each other, so in this method the crystal would order only below about 10 K, if at all, unless other pairs of spins couple more strongly.", "Learned potentials relaxed some other structures of this formula and put them higher, and DFT didn't calculate them, so one may still be lower.", "Spins are parallel out to 5.26 Å, and opposed in all of the Ni–Ni pairs at 5.30 Å and in all at 6.85 Å. The spins form alternating (010) layers, 4.7 Å apart.", "This is the lowest state found from 11 collinear starts. The list's distances and energies, per Ni, are from rougher runs with fewer k-points, on the structure relaxed from parallel spins. With the full k-points, and relaxed only where that promised a gain, this state lies 0.6 meV per Ni below parallel spins. Relaxing this order promised next to no gain, so its structure is the one to which the parallel start relaxed. The list leaves out further states, from −0.5 up."]}}